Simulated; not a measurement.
{"formula": "Rb2VS3", "space_group": "Cmcm", "property": "effective masses", "method": {"name": "r²SCAN+rVV10 without spin–orbit coupling or phonons, as the bare bands' conductivity masses, averaged over each edge's carriers at 300 K", "program": "The DFT code and BoltzTraP2 26.3.1", "known_error": "We have no test on magnets or on bands as narrow as its holes', whose masses depend strongly on the functional, and whose real carriers often hop as small polarons."}, "notes": ["A carrier's mass is the harmonic mean over directions.", "The distance to the next band is the least at one k-point, among the states within 0.1 eV of the edge.", "A density-of-states mass is that of one band with both spins which would hold as many carriers.", "Spin–orbit coupling splits a degenerate valence top, and can make the holes' density-of-states mass lighter.", "The moments are held in their order, which a real crystal may have lost at 300 K. Another order, even of nearly the same energy, can halve or double a heavy mass.", "Values are capped at 50 mₑ. A heavier mass is only rough, and the interpolation's noise can make it far too light.", "Coordinates of k are in the reciprocal axes of the conventional cell.", "The remaining notes are on the crystal's structure and ground state.", "Without a U, the gap in r²SCAN+rVV10 of a compound with moments on an open d shell can be several times too narrow.", "r²SCAN+rVV10 can choose the wrong magnetic order, or give one to a crystal that really has none."], "caution": "Some of these results are doubtful; see the notes after them.", "structure": {"cell": {"a": 11.677, "b": 8.681, "c": 6.443}, "sites": [["Rb", "8g", 0.157, 0.1673, 0.25], ["V", "4c", 0, 0.5878, 0.25], ["S", "4c", 0, 0.837, 0.25], ["S", "8e", 0.3691, 0, 0]], "relaxed_in": "r²SCAN+rVV10", "starting_structure": "a calculated one from the Alexandria database"}, "values": {"electron_mass_mₑ": 2.8, "electron_masses_by_direction_mₑ": {"along c": 1.4, "along b": 5.7, "along a": 6.5}, "electron_density_of_states_mass_mₑ": 2.2, "effective_density_of_conduction_states_at_300_K_per_cm3": 8.2e+19, "conduction_bottom_at": "zone-boundary point k = (1, 0, 0)", "distance_to_the_next_conduction_band_of_its_spin_eV": 0.01, "distance_to_the_conduction_bottom_of_the_other_spin_eV": 0.4, "hole_mass_mₑ": 26, "hole_masses_by_direction_mₑ": {"along c": 9.4, "along b": "over 50", "along a": "over 50"}, "hole_density_of_states_mass_mₑ": 20, "effective_density_of_valence_states_at_300_K_per_cm3": 2.3e+21, "valence_top_at": "zone-boundary point k = (0, 0, 0.5)", "distance_to_the_next_valence_band_of_its_spin_eV": 0.0, "distance_to_the_valence_top_of_the_other_spin_eV": 0.5}, "ground_state": {"method": "r²SCAN+rVV10", "program": "dft", "energy_above_hull_meV_per_atom": 27, "magnetic_order": "ferromagnetic", "kind_of_order_is_decided_in_this_method": false}, "notes_on_the_results": {"notes": ["Holes, whose edge lies at the zone-boundary point k = (0, 0, 0.5): 9.36 mₑ along c, 140 along b and 330 along a, with a harmonic mean of 25.7. Their density-of-states mass, that of one band with both spins which would hold as many carriers as all their valleys do, is 20.4 mₑ. Two bands of one spin meet at the edge, to within 5 meV. The other spin's edge lies about 0.50 eV lower.", "HSE06 puts the valence top at zone-boundary point k = (1, 0, 0), so the holes' masses may differ from these.", "The gap of these bands, 0.98 eV, is well under HSE06's, 1.96, but HSE06 can overstate the gaps of such compounds, so either may be the nearer.", "The remaining notes are on the crystal's structure and ground state.", "Another structure of this formula, one built by analogy with a form of Rb₂VSe₃, in space group P-1, lies 24 meV per atom below the crystal.", "The magnetic order is undecided, since the lowest states are too close to rank with confidence."]}, "run_times": {"this_property": ["r²SCAN+rVV10 single point with band energies, 6 runs (12 atoms, 192 k-points, spin-polarised): from 9 s (bands at 1 k-point) to 49 s (bands at 320 k-points) on 16 vCPUs, summing to 2.2 min.", "BoltzTraP2, band interpolation and Boltzmann transport (12 atoms, 9 bands, 492 irreducible k-points): 6 s on 4 vCPUs (AMD EPYC).", "Together these used 35 vCPU-minutes."]}}